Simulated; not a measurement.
{"property": "core-level binding energies and their shifts (XPS)", "molecule": "EtSH", "molecule_name": "ethanethiol", "structure_from": "One conformer of a single free molecule, which r²SCAN+rVV10 in our DFT code relaxed from the learned potential OrbMol's. Some such vapours are largely dimers, and some of these compounds may never have been made.", "series": ["Core levels of H2S and the thiols, RSH, as free molecules, changing the group R", "Core levels of ethyl compounds, EtX, as free molecules, changing the head group X"], "definition": "A binding energy is the energy that takes one electron out of that atom's core shell, with the other electrons relaxed and the nuclei held, as in the main line of an X-ray photoelectron spectrum (XPS). It counts from the vacuum level. A shift is this line less the other, so that a positive one is a higher binding energy. Its initial-state part is the change in the depth of the shell's Kohn–Sham level without a hole, and its final-state part is the rest, which is negative where the hole is better screened. Satellites, multiplets and vibrations are left out.", "method": "Plane-wave PAW DFT in VASP 6.6.1, in r²SCAN, HSE06, RPBE and PBEsol, all on that one structure, with a cutoff of 450 eV, real-space projectors, Gaussian smearing of 0.05 eV and a cube 14 Å wide, with the Coulomb kernel cut off. The PAW files are C, S_GW and H. Each energy is the difference of two self-consistent total energies, with and without the hole (ΔSCF). The hole is spherical and has no spin, and the rest of the core is frozen. The runs have no spin. The electron leaves the molecule. With a hole the bands' fillings are held, with few or no empty bands, so VASP's warnings of too few bands and of their order are expected. The energy is minimised until a step gains under 3 meV, or for at most 40 steps (twice, if those still gain over 30), in PBEsol from the ground state's orbitals, and then in each other functional from the last one's. That aims at the state which grows out of the ground state, though where the hole pulls an empty level down, electrons can drift into it. Charges are Bader's, from critic2, and count the hole's own. They're only a rough guide to a shift, since a hole makes its atom's basin swell, and the border between two atoms of one element moves easily.", "scale": "The calculation gives only differences, so each functional is made to match one measured line of each element, which no shift depends on: C 1s at 290.84 eV in CH4 gas (as given by Wang and Chong, 2025); S 2p3/2 at 170.2 eV in H2S gas (as given by Jolly, 1980).", "known_errors": "Our lab check was on free molecules. r²SCAN missed 90 measured shifts between two gases or two atoms of one by 0.14 eV on average, or 7% of their mean size (HSE06 by 0.16 eV, RPBE by 0.21 eV and PBEsol by 0.17 eV), and by 0.8 at most, and had the right sign in 86 of the 86 of 0.2 eV or more. That met our own marks. On the molecules by which we chose the PAW files, r²SCAN's shifts differed on average from those of all-electron PySCF, whose whole core relaxes, by 0.05 eV for C (1%; 10 molecules; 0.03 eV in the final-state part alone) and 0.29 eV for S (6%; 6 molecules; 0.05 eV in the final-state part alone). A line also depends on its structure: bonds 0.02 Å shorter moved one molecule's Hf 4f by 0.22 eV.", "second_code": "PySCF repeated the shifts on the same structures, also with a spherical hole that has no spin, but always in the line's own shell, and with the whole core relaxed. Its r²SCAN has all electrons, scalar relativity (X2C), and Dyall's triple-zeta basis, with its core functions on the hole's atom. That missed 84 of our check's measured shifts by 0.14 eV on average, or 7%, where VASP's r²SCAN missed them by 0.13. Its CCSD(T) correlates the valence of a Hartree–Fock state, in which our own script holds the hole as a fixed potential. It has no relativity, and def2-TZVP, which is uncontracted on the hole's atom. That missed 59 of our check's measured shifts by 0.07 eV on average, or 3%, where VASP's r²SCAN missed them by 0.10.", "lines": [{"line": "C 1s", "atom": "C1", "which_is": "C bonded to 3 H and C", "atoms_like_it_with_itself": 1, "bond_lengths_ang": {"H": [1.09, 1.09, 1.09], "C": [1.52]}, "binding_energy_eV": {"r²SCAN": 290.9, "HSE06": 290.91, "RPBE": 290.85, "PBEsol": 290.92}, "shifts": [{"from": "free CH4's C bonded to 4 H", "eV": {"r²SCAN": 0.06, "HSE06": 0.07, "RPBE": 0.01, "PBEsol": 0.08}, "initial-state_part_in_r²SCAN_eV": 0.6, "final-state_part_in_r²SCAN_eV": -0.54}], "that_shift_in_PySCF": {"eV": {"r²SCAN": 0.06, "CCSD(T)": 0.05}}, "in_r²SCAN": {"bader_charge_without_and_with_the_hole_e": [0.04, -1.12]}}, {"line": "C 1s", "atom": "C2", "which_is": "C bonded to 2 H, C and S", "atoms_like_it_with_itself": 1, "bond_lengths_ang": {"H": [1.09, 1.09], "C": [1.52], "S": [1.82]}, "binding_energy_eV": {"r²SCAN": 291.54, "HSE06": 291.55, "RPBE": 291.47, "PBEsol": 291.58}, "shifts": [{"from": "free CH4's C bonded to 4 H", "eV": {"r²SCAN": 0.7, "HSE06": 0.71, "RPBE": 0.63, "PBEsol": 0.74}, "initial-state_part_in_r²SCAN_eV": 1.58, "final-state_part_in_r²SCAN_eV": -0.88}], "that_shift_in_PySCF": {"eV": {"r²SCAN": 0.69, "CCSD(T)": 0.58}}, "in_r²SCAN": {"bader_charge_without_and_with_the_hole_e": [-0.09, -1.1]}}, {"line": "S 2p3/2", "atom": "S3", "which_is": "S bonded to H and C", "atoms_like_it_with_itself": 1, "bond_lengths_ang": {"H": [1.34], "C": [1.82]}, "binding_energy_eV": {"r²SCAN": 169.17, "HSE06": 169.19, "RPBE": 169.16, "PBEsol": 169.22}, "shifts": [{"from": "free H2S's S bonded to 2 H", "eV": {"r²SCAN": -1.03, "HSE06": -1.01, "RPBE": -1.04, "PBEsol": -0.98}, "initial-state_part_in_r²SCAN_eV": -0.43, "final-state_part_in_r²SCAN_eV": -0.6}], "that_shift_in_PySCF": {"eV": {"r²SCAN": -1.02, "CCSD(T)": -0.94}}, "in_r²SCAN": {"bader_charge_without_and_with_the_hole_e": [0.0, 0.03]}}], "agreement_of_the_functionals": {"shifts_whose_sign_they_agree_on": 2, "shifts_whose_sign_they_disagree_on": 0, "other_shifts_within_0.1_eV_of_zero_in_one_or_more": 1, "their_mean_span": "0.08 eV, or 13% of the shifts' mean size"}, "structure": {"about": "In Å. The atoms with lines are numbered.", "atoms": ["C1 0.00 0.00 0.00", "C2 1.13 0.91 -0.45", "S3 2.68 0.67 0.47", "H -0.91 0.22 -0.56", "H 0.25 -1.05 -0.16", "H -0.21 0.13 1.06", "H 1.33 0.79 -1.52", "H 0.88 1.96 -0.28", "H 2.87 -0.61 0.12"]}, "run_times": ["a molecule's ground state and core hole in PySCF, in r²SCAN, 3 runs (9 atoms): 70 to 92 s each on 16 vCPUs (AMD EPYC, Intel Xeon).", "a molecule's ground state and core hole in PySCF, in CCSD(T), 3 runs (9 atoms): 47 to 131 s each on 16 vCPUs (AMD EPYC, Intel Xeon)."]}